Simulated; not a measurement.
{"formula": "TaFeRuAl", "space_group": "F-43m", "property": "infrared spectrum", "method": {"name": "r²SCAN, from the harmonic vibrations at Γ and the Born charges", "program": "dft", "known_error": "In our tests of r²SCAN on 200 measured infrared and Raman lines of 41 crystals, half of the frequencies were within 1.6% and nine in ten within 7%, soft ones worst, but no intensity was compared with a measurement."}, "notes": ["By symmetry, the optical modes are 3T2, seen in both Raman and infrared spectra.", "The lines are at their harmonic, transverse frequencies. Stability away from Γ wasn't calculated. Intensities are areas, averaged over directions and for a mole of the formula as it's written. A relative one has the largest as 100. Only the main shares of the kinetic energy are given.", "The values leave out spin–orbit coupling.", "The remaining notes are on the crystal's structure and ground state.", "r²SCAN puts the magnetic metals Cr, Fe and Co too low in energy beside many of their compounds, so one that has been made can seem unstable, most of all where that element is among its competing phases.", "In an intermetallic compound, boride, carbide or silicide of a transition metal, the gap in r²SCAN can be too wide as well as too narrow."], "structure": {"cell": {"a": 6.023}, "sites": [["Ta", "4a", 0, 0, 0], ["Fe", "4c", 0.25, 0.25, 0.25], ["Ru", "4d", 0.75, 0.75, 0.75], ["Al", "4b", 0.5, 0.5, 0.5]], "relaxed_in": "r²SCAN", "starting_structure": "a calculated one from the Open Quantum Materials Database"}, "values": {"infrared_active_lines": 3, "strongest_line_cm-1": 197, "its_intensity_km_per_mol": 2240, "total_intensity_km_per_mol": 3891, "highest_polar_longitudinal_frequency_cm-1": 361, "lines": [{"frequency_cm-1": 197, "symmetry": "T2", "relative_intensity": 100, "raman_active": true, "kinetic_energy": "Ta 49%, Ru 29%, Fe 20%"}, {"frequency_cm-1": 281, "symmetry": "T2", "relative_intensity": 3, "raman_active": true, "kinetic_energy": "Fe 61%, Ru 39%"}, {"frequency_cm-1": 325, "symmetry": "T2", "relative_intensity": 71, "raman_active": true, "kinetic_energy": "Al 91%"}]}, "ground_state": {"method": "r²SCAN", "program": "dft", "energy_above_hull_meV_per_atom": 31, "magnetic_order": "none"}, "notes_on_the_results": {"notes": ["The Born charges, as means over directions and each element's atoms, are 7.20 for Ta, −4.85 for Fe, −5.37 for Ru and 3.02 for Al. A flat surface's strongest phonon polariton, at which the permittivity is −1, lies at 359 cm⁻¹, and most of its motion is that of lines of higher frequency than the one at 197 cm⁻¹."]}, "run_times": {"this_property": ["r²SCAN DFPT Γ-point phonons, permittivity and Born charges with their ground state (4 atoms, 9×9×9 k-mesh, further k-points of its own for the field's response): 39 s on 4 vCPUs (Intel Xeon)."]}}